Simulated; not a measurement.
{"series": "elimination from an adsorbed fragment, as the site changes (reaction: SnCl₃* + H* → SnCl₂* + HCl(g); crystal: Si; face: (001)-2×1; cover of the other sites: H)", "what_changes": "the site", "about": "These values are gathered from the members' own records, and the series may have further members that aren't given here. A pair of members is compared in the methods that have both. The methods disagree on it if two put it in opposite orders, each by more than any stated margin, and it's otherwise too close to tell if one is within that margin. Signs are counted likewise. A percentage is null where the mean size is within the margin. Agreement between methods doesn't show that they're right.", "quantities": [{"quantity": "the barrier from the lowest earlier minimum on the surface to the saddle, in eV", "methods_and_checks": ["Plane-wave PAW DFT on slabs in VASP 6.6.1, with no zero-point terms. A learned potential proposed the structures, r²SCAN+rVV10 converged them, and any other method is a single point on those. This sort of step hasn't been checked against measurements. Where 17 of our saddles' energies from the gas were set against experiments, mostly for small molecules on silicon and metals, r²SCAN+rVV10 was off by 0.38 eV on average (70% of their mean size), and too low in 16. On the same structures the error was 0.30 eV (55%) in rev-vdW-DF2, 0.28 eV (51%) in RPBE. These checks, and any counts of repeated searches, are from calculations in our DFT code, another code. On our DFT code's structures for 81 cases, VASP's barriers and energies differed from that code's by a mean 0.016 eV in r²SCAN+rVV10 (1.4% of their mean size), by 0.009 eV or less in HSE06-D3(BJ) and RPBE (under 1%), and by 0.031 eV in rev-vdW-DF2 (3%). In the 38 quickest of 64 cases that were repeated whole, r²SCAN+rVV10's values differed by a median 0.013 eV (1%). But three of those searches ended with another path or site, and had values up to fourfold, or 1.5 eV, apart. RPBE has no dispersion term, so can put a state that dispersion binds, as it does a large adsorbed molecule, far too high. The methods' agreement is therefore also counted without it."], "members": [{"member": "at neighbouring atoms of two dimers in one row (Si–SnCl₃ and Si–H)", "note": "Its own record lists a doubt. Its largest rise ends at a product far above its lowest.", "r²SCAN+rVV10": 2.3, "HSE06-D3(BJ)": 2.33, "rev-vdW-DF2": 1.97, "RPBE": 2.05}, {"member": "at the two atoms of one dimer (Si–SnCl₃ and Si–H)", "note": "Its own record lists a doubt. In one of its states a bare dimer is flat, and the methods disagree on what that costs.", "r²SCAN+rVV10": 2.57, "HSE06-D3(BJ)": 2.69, "rev-vdW-DF2": 2.25, "RPBE": 2.37}], "agreement": {"margin": 0.03, "all methods but RPBE": {"on_each_member's_sign": {"agree": 2, "disagree": 0}, "on_each_pair's_order": {"agree": 1, "disagree": 0}}, "all methods": {"on_each_member's_sign": {"agree": 2, "disagree": 0}, "on_each_pair's_order": {"agree": 1, "disagree": 0}}, "HSE06-D3(BJ) against r²SCAN+rVV10": {"on_each_member's_sign": {"agree": 2, "disagree": 0}, "on_each_pair's_order": {"agree": 1, "disagree": 0}, "mean_difference": 0.075, "mean_absolute_difference_as_percent_of_the_mean_size": 3.1, "mean_absolute_difference_in_changes_between_members_as_percent_of_their_mean_size": 33.3}, "rev-vdW-DF2 against r²SCAN+rVV10": {"on_each_member's_sign": {"agree": 2, "disagree": 0}, "on_each_pair's_order": {"agree": 1, "disagree": 0}, "mean_difference": -0.325, "mean_absolute_difference_as_percent_of_the_mean_size": 13.3, "mean_absolute_difference_in_changes_between_members_as_percent_of_their_mean_size": 3.7}, "RPBE against r²SCAN+rVV10": {"on_each_member's_sign": {"agree": 2, "disagree": 0}, "on_each_pair's_order": {"agree": 1, "disagree": 0}, "mean_difference": -0.225, "mean_absolute_difference_as_percent_of_the_mean_size": 9.2, "mean_absolute_difference_in_changes_between_members_as_percent_of_their_mean_size": 18.5}}}, {"quantity": "the largest rise on the whole way from the reactants to the products, any desorption included, in eV", "methods_and_checks": ["Plane-wave PAW DFT on slabs in VASP 6.6.1, with no zero-point terms. A learned potential proposed the structures, r²SCAN+rVV10 converged them, and any other method is a single point on those. This sort of step hasn't been checked against measurements. Where 17 of our saddles' energies from the gas were set against experiments, mostly for small molecules on silicon and metals, r²SCAN+rVV10 was off by 0.38 eV on average (70% of their mean size), and too low in 16. On the same structures the error was 0.30 eV (55%) in rev-vdW-DF2, 0.28 eV (51%) in RPBE. These checks, and any counts of repeated searches, are from calculations in our DFT code, another code. On our DFT code's structures for 81 cases, VASP's barriers and energies differed from that code's by a mean 0.016 eV in r²SCAN+rVV10 (1.4% of their mean size), by 0.009 eV or less in HSE06-D3(BJ) and RPBE (under 1%), and by 0.031 eV in rev-vdW-DF2 (3%). In the 38 quickest of 64 cases that were repeated whole, r²SCAN+rVV10's values differed by a median 0.013 eV (1%). But three of those searches ended with another path or site, and had values up to fourfold, or 1.5 eV, apart. RPBE has no dispersion term, so can put a state that dispersion binds, as it does a large adsorbed molecule, far too high. The methods' agreement is therefore also counted without it."], "members": [{"member": "at neighbouring atoms of two dimers in one row (Si–SnCl₃ and Si–H)", "note": "Its own record lists a doubt. Its largest rise ends at a product far above its lowest.", "r²SCAN+rVV10": 2.5, "HSE06-D3(BJ)": 2.52, "rev-vdW-DF2": 2.24, "RPBE": 2.11}, {"member": "at the two atoms of one dimer (Si–SnCl₃ and Si–H)", "note": "Its own record lists a doubt. In one of its states a bare dimer is flat, and the methods disagree on what that costs.", "r²SCAN+rVV10": 2.57, "HSE06-D3(BJ)": 2.69, "rev-vdW-DF2": 2.25, "RPBE": 2.37}], "agreement": {"margin": 0.03, "all methods but RPBE": {"on_each_member's_sign": {"agree": 2, "disagree": 0}, "on_each_pair's_order": {"agree": 0, "disagree": 0, "too_close_to_tell": 1}}, "all methods": {"on_each_member's_sign": {"agree": 2, "disagree": 0}, "on_each_pair's_order": {"agree": 0, "disagree": 0, "too_close_to_tell": 1}}, "HSE06-D3(BJ) against r²SCAN+rVV10": {"on_each_member's_sign": {"agree": 2, "disagree": 0}, "on_each_pair's_order": {"agree": 1, "disagree": 0}, "mean_difference": 0.07, "mean_absolute_difference_as_percent_of_the_mean_size": 2.8, "mean_absolute_difference_in_changes_between_members_as_percent_of_their_mean_size": 142.9}, "rev-vdW-DF2 against r²SCAN+rVV10": {"on_each_member's_sign": {"agree": 2, "disagree": 0}, "on_each_pair's_order": {"agree": 0, "disagree": 0, "too_close_to_tell": 1}, "mean_difference": -0.29, "mean_absolute_difference_as_percent_of_the_mean_size": 11.4, "mean_absolute_difference_in_changes_between_members_as_percent_of_their_mean_size": 85.7}, "RPBE against r²SCAN+rVV10": {"on_each_member's_sign": {"agree": 2, "disagree": 0}, "on_each_pair's_order": {"agree": 1, "disagree": 0}, "mean_difference": -0.295, "mean_absolute_difference_as_percent_of_the_mean_size": 11.6, "mean_absolute_difference_in_changes_between_members_as_percent_of_their_mean_size": 271.4}}}]}